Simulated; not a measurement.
{"formula": "ZnS", "space_group": "P3m1", "property": "shifts of the vibrations at Γ with pressure", "method": {"name": "harmonic modes at Γ, from force constants by perturbation theory in r²SCAN, in cells with 2% less and more volume, with the shape and atoms relaxed", "program": "The DFT code, with our own scripts for the modes and their slopes", "known_error": "In our tests on 14 insulators without moments, half of 62 measured slopes, all under 10 cm⁻¹ per GPa, were met within 0.4, and nine in ten within 1.1."}, "notes": ["A Grüneisen parameter is −d ln ν/d ln V, and a slope is that times the frequency over the bulk modulus, both at zero pressure and 0 K.", "Under 50 cm⁻¹ neither a Grüneisen parameter nor a slope counts as a value, since a small error in the forces can change them much.", "In our tests, two codes' Grüneisen parameters differed by up to 0.15 for lines above 170 cm⁻¹, and mostly by up to 0.4 for those from 90 to 150, and none under 90 was compared. For a line near 90 cm⁻¹ that pressure softens fast, they were −5.9 and −4.4.", "Polar modes are taken at their transverse frequencies.", "The remaining notes are on the crystal's structure and ground state.", "The gap in r²SCAN is typically 20 to 30% too narrow, by our tests."], "structure": {"cell": {"a": 3.81, "c": 31.133}, "sites": [["Zn", "1a", 0, 0, 0], ["Zn", "1a", 0, 0, 0.2002], ["Zn", "1a", 0, 0, 0.4004], ["Zn", "1a", 0, 0, 0.7002], ["Zn", "1b", "1/3", "2/3", 0.1001], ["Zn", "1b", "1/3", "2/3", 0.5003], ["Zn", "1b", "1/3", "2/3", 0.8001], ["Zn", "1c", "2/3", "1/3", 0.3003], ["Zn", "1c", "2/3", "1/3", 0.6002], ["Zn", "1c", "2/3", "1/3", 0.9001], ["S", "1a", 0, 0, 0.0749], ["S", "1a", 0, 0, 0.2751], ["S", "1a", 0, 0, 0.4753], ["S", "1a", 0, 0, 0.7751], ["S", "1b", "1/3", "2/3", 0.1752], ["S", "1b", "1/3", "2/3", 0.5752], ["S", "1b", "1/3", "2/3", 0.8751], ["S", "1c", "2/3", "1/3", 0.3753], ["S", "1c", "2/3", "1/3", 0.6752], ["S", "1c", "2/3", "1/3", 0.975]], "relaxed_in": "r²SCAN", "starting_structure": "a calculated one from the Materials Project"}, "values": {"highest_mode_slope_cm-1_per_GPa": 4.9, "highest_mode_gruneisen_parameter": 1.12, "least_gruneisen_parameter_of_modes_from_50_cm-1": -1.1, "modes": [{"frequency_cm-1": 28, "symmetry": "E", "allowed_in": "Raman and infrared", "gruneisen_parameter": null, "slope_cm-1_per_GPa": null, "kinetic_energy_and_motion": "Zn 68%, S 32%"}, {"frequency_cm-1": 28, "symmetry": "E", "allowed_in": "Raman and infrared", "gruneisen_parameter": null, "slope_cm-1_per_GPa": null, "kinetic_energy_and_motion": "Zn 68%, S 32%"}, {"frequency_cm-1": 50, "symmetry": "E", "allowed_in": "Raman and infrared", "gruneisen_parameter": null, "slope_cm-1_per_GPa": null, "kinetic_energy_and_motion": "Zn 71%, S 29%"}, {"frequency_cm-1": 50, "symmetry": "E", "allowed_in": "Raman and infrared", "gruneisen_parameter": null, "slope_cm-1_per_GPa": null, "kinetic_energy_and_motion": "Zn 71%, S 29%"}, {"frequency_cm-1": 63, "symmetry": "A1", "allowed_in": "Raman and infrared", "gruneisen_parameter": 1.2, "slope_cm-1_per_GPa": 0.9, "kinetic_energy_and_motion": "Zn 69%, S 31%"}, {"frequency_cm-1": 63, "symmetry": "A1", "allowed_in": "Raman and infrared", "gruneisen_parameter": 1.2, "slope_cm-1_per_GPa": 0.9, "kinetic_energy_and_motion": "Zn 69%, S 31%"}, {"frequency_cm-1": 63, "symmetry": "E", "allowed_in": "Raman and infrared", "gruneisen_parameter": -0.8, "slope_cm-1_per_GPa": -0.6, "kinetic_energy_and_motion": "Zn 73%, S 27%"}, {"frequency_cm-1": 64, "symmetry": "E", "allowed_in": "Raman and infrared", "gruneisen_parameter": -0.8, "slope_cm-1_per_GPa": -0.6, "kinetic_energy_and_motion": "Zn 73%, S 27%"}, {"frequency_cm-1": 70, "symmetry": "E", "allowed_in": "Raman and infrared", "gruneisen_parameter": -1.0, "slope_cm-1_per_GPa": -0.9, "kinetic_energy_and_motion": "Zn 75%, S 25%"}, {"frequency_cm-1": 70, "symmetry": "E", "allowed_in": "Raman and infrared", "gruneisen_parameter": -1.0, "slope_cm-1_per_GPa": -0.9, "kinetic_energy_and_motion": "Zn 75%, S 25%"}, {"frequency_cm-1": 72, "symmetry": "E", "allowed_in": "Raman and infrared", "gruneisen_parameter": -1.1, "slope_cm-1_per_GPa": -1.0, "kinetic_energy_and_motion": "Zn 76%, S 24%"}, {"frequency_cm-1": 118, "symmetry": "A1", "allowed_in": "Raman and infrared", "gruneisen_parameter": 1.1, "slope_cm-1_per_GPa": 1.7, "kinetic_energy_and_motion": "Zn 75%, S 25%"}, {"frequency_cm-1": 119, "symmetry": "A1", "allowed_in": "Raman and infrared", "gruneisen_parameter": 1.1, "slope_cm-1_per_GPa": 1.7, "kinetic_energy_and_motion": "Zn 75%, S 25%"}, {"frequency_cm-1": 161, "symmetry": "A1", "allowed_in": "Raman and infrared", "gruneisen_parameter": 1.0, "slope_cm-1_per_GPa": 2.1, "kinetic_energy_and_motion": "Zn 84%, S 16%"}, {"frequency_cm-1": 162, "symmetry": "A1", "allowed_in": "Raman and infrared", "gruneisen_parameter": 1.0, "slope_cm-1_per_GPa": 2.1, "kinetic_energy_and_motion": "Zn 84%, S 16%"}, {"frequency_cm-1": 188, "symmetry": "A1", "allowed_in": "Raman and infrared", "gruneisen_parameter": 0.93, "slope_cm-1_per_GPa": 2.2, "kinetic_energy_and_motion": "Zn 93%"}, {"frequency_cm-1": 188, "symmetry": "A1", "allowed_in": "Raman and infrared", "gruneisen_parameter": 0.93, "slope_cm-1_per_GPa": 2.2, "kinetic_energy_and_motion": "Zn 93%"}, {"frequency_cm-1": 196, "symmetry": "A1", "allowed_in": "Raman and infrared", "gruneisen_parameter": 0.89, "slope_cm-1_per_GPa": 2.2, "kinetic_energy_and_motion": "Zn 97%"}, {"frequency_cm-1": 273, "symmetry": "A1", "allowed_in": "Raman and infrared", "gruneisen_parameter": 1.81, "slope_cm-1_per_GPa": 6.3, "kinetic_energy_and_motion": "S 67%, Zn 33%; stretches Zn–S"}, {"frequency_cm-1": 273, "symmetry": "E", "allowed_in": "Raman and infrared", "gruneisen_parameter": 1.77, "slope_cm-1_per_GPa": 6.2, "kinetic_energy_and_motion": "S 67%, Zn 33%; stretches Zn–S"}, {"frequency_cm-1": 275, "symmetry": "E", "allowed_in": "Raman and infrared", "gruneisen_parameter": 1.78, "slope_cm-1_per_GPa": 6.2, "kinetic_energy_and_motion": "S 68%, Zn 32%; stretches Zn–S"}, {"frequency_cm-1": 275, "symmetry": "E", "allowed_in": "Raman and infrared", "gruneisen_parameter": 1.77, "slope_cm-1_per_GPa": 6.2, "kinetic_energy_and_motion": "S 69%, Zn 31%; stretches Zn–S"}, {"frequency_cm-1": 277, "symmetry": "E", "allowed_in": "Raman and infrared", "gruneisen_parameter": 1.8, "slope_cm-1_per_GPa": 6.3, "kinetic_energy_and_motion": "S 71%, Zn 29%; stretches Zn–S"}, {"frequency_cm-1": 279, "symmetry": "E", "allowed_in": "Raman and infrared", "gruneisen_parameter": 1.79, "slope_cm-1_per_GPa": 6.3, "kinetic_energy_and_motion": "S 71%, Zn 29%; stretches Zn–S"}, {"frequency_cm-1": 282, "symmetry": "E", "allowed_in": "Raman and infrared", "gruneisen_parameter": 1.81, "slope_cm-1_per_GPa": 6.5, "kinetic_energy_and_motion": "S 73%, Zn 27%; stretches Zn–S"}, {"frequency_cm-1": 283, "symmetry": "E", "allowed_in": "Raman and infrared", "gruneisen_parameter": 1.81, "slope_cm-1_per_GPa": 6.5, "kinetic_energy_and_motion": "S 74%, Zn 26%; stretches Zn–S"}, {"frequency_cm-1": 285, "symmetry": "E", "allowed_in": "Raman and infrared", "gruneisen_parameter": 1.82, "slope_cm-1_per_GPa": 6.6, "kinetic_energy_and_motion": "S 75%, Zn 25%; stretches Zn–S"}, {"frequency_cm-1": 287, "symmetry": "E", "allowed_in": "Raman and infrared", "gruneisen_parameter": 1.82, "slope_cm-1_per_GPa": 6.6, "kinetic_energy_and_motion": "S 75%, Zn 25%; stretches Zn–S"}, {"frequency_cm-1": 288, "symmetry": "E", "allowed_in": "Raman and infrared", "gruneisen_parameter": 1.82, "slope_cm-1_per_GPa": 6.7, "kinetic_energy_and_motion": "S 76%, Zn 24%; stretches Zn–S"}, {"frequency_cm-1": 338, "symmetry": "A1", "allowed_in": "Raman and infrared", "gruneisen_parameter": 1.35, "slope_cm-1_per_GPa": 5.8, "kinetic_energy_and_motion": "S 95%; stretches Zn–S"}, {"frequency_cm-1": 338, "symmetry": "A1", "allowed_in": "Raman and infrared", "gruneisen_parameter": 1.33, "slope_cm-1_per_GPa": 5.7, "kinetic_energy_and_motion": "S 93%; stretches Zn–S"}, {"frequency_cm-1": 338, "symmetry": "A1", "allowed_in": "Raman and infrared", "gruneisen_parameter": 1.32, "slope_cm-1_per_GPa": 5.7, "kinetic_energy_and_motion": "S 93%; stretches Zn–S"}, {"frequency_cm-1": 339, "symmetry": "A1", "allowed_in": "Raman and infrared", "gruneisen_parameter": 1.25, "slope_cm-1_per_GPa": 5.4, "kinetic_energy_and_motion": "S 85%; stretches Zn–S"}, {"frequency_cm-1": 339, "symmetry": "A1", "allowed_in": "Raman and infrared", "gruneisen_parameter": 1.24, "slope_cm-1_per_GPa": 5.4, "kinetic_energy_and_motion": "S 84%, Zn 16%; stretches Zn–S"}, {"frequency_cm-1": 340, "symmetry": "A1", "allowed_in": "Raman and infrared", "gruneisen_parameter": 1.16, "slope_cm-1_per_GPa": 5.0, "kinetic_energy_and_motion": "S 75%, Zn 25%; stretches Zn–S"}, {"frequency_cm-1": 341, "symmetry": "A1", "allowed_in": "Raman and infrared", "gruneisen_parameter": 1.17, "slope_cm-1_per_GPa": 5.1, "kinetic_energy_and_motion": "S 76%, Zn 24%; stretches Zn–S"}, {"frequency_cm-1": 342, "symmetry": "A1", "allowed_in": "Raman and infrared", "gruneisen_parameter": 1.11, "slope_cm-1_per_GPa": 4.8, "kinetic_energy_and_motion": "S 70%, Zn 30%; stretches Zn–S"}, {"frequency_cm-1": 342, "symmetry": "A1", "allowed_in": "Raman and infrared", "gruneisen_parameter": 1.12, "slope_cm-1_per_GPa": 4.9, "kinetic_energy_and_motion": "S 70%, Zn 30%; stretches Zn–S"}], "bulk_modulus_GPa": 79, "percent_change_of_axes_for_1_percent_of_volume": {"a": 0.34, "c": 0.32}}, "measured": ["Measured on ZnS (sphalerite, F-43m): bulk modulus 76.9 GPa.", "Measured on ZnS (phase not stated): bulk modulus 77 GPa.", "Measured on ZnS (zincblende, F-43m): bulk modulus 76.37 GPa."], "ground_state": {"method": "r²SCAN", "program": "dft", "energy_above_hull_meV_per_atom": 0, "magnetic_order": "none"}, "notes_on_the_results": {"notes": ["A separate calculation of its harmonic spectrum, by frozen waves, found no imaginary mode at its own wavevectors."]}, "run_times": {"this_property": ["r²SCAN relaxation in a fixed cell, 5 runs (20 atoms, 144 k-points): from 11 s (1 step) to 24 s (4 steps) on 16 vCPUs (AMD EPYC), summing to 81 s.", "r²SCAN DFPT Γ-point phonons with their ground state, 3 runs (20 atoms, 49 k-points): 32 to 54 s each on 16 vCPUs (AMD EPYC), summing to 2.3 min.", "Together these used 58 vCPU-minutes."]}}